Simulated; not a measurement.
{"formula": "Ba2LuS3Br", "space_group": "P4/nmm", "property": "spin–orbit splittings at the band edges", "method": {"name": "r²SCAN with spin–orbit coupling", "program": "dft", "known_error": "In our tests on 11 semiconductors with no atom heavier than tellurium, r²SCAN's split-off energies were typically 5% under the measured ones (in Carrier and Wei, arXiv:cond-mat/0403409), while its gaps are usually too narrow, and its spin splittings have had only one test against measurement (Sakano et al., arXiv:1205.3005)."}, "notes": ["The bands, and so the gap, were made self-consistent with spin–orbit coupling, with no atom moved.", "The crystal has an inversion, which with time reversal keeps every level twofold, so no band's spins are split.", "The remaining notes are on the crystal's structure and ground state.", "The gap in r²SCAN+rVV10 is typically 20 to 30% too narrow, by our tests."], "values": {"r²SCAN_gap_without_the_coupling_eV": 2.78, "r²SCAN_gap_with_the_coupling_eV": 2.78, "valence_top_at": "A", "conduction_bottom_at": "Γ", "valence_spin_splitting_meV": 0, "valence_spin_splitting_coefficient_α_eV_Å": 0, "conduction_spin_splitting_meV": 0, "conduction_spin_splitting_coefficient_α_eV_Å": 0}, "structure": {"origin_choice": 2, "cell": {"a": 5.045, "c": 16.414}, "sites": [["Ba", "2c", 0.25, 0.25, 0.109], ["Ba", "2c", 0.25, 0.25, 0.371], ["Lu", "2c", 0.25, 0.25, 0.7707], ["S", "2c", 0.25, 0.25, 0.9232], ["S", "4f", 0.75, 0.25, 0.255], ["Br", "2c", 0.25, 0.25, 0.571]], "relaxed_in": "r²SCAN+rVV10", "starting_structure": "a calculated one, made by putting other elements into a structure from the Materials Project or the Crystallography Open Database and relaxing it with the learned potential PET-OMat"}, "ground_state": {"method": "r²SCAN+rVV10", "program": "dft", "energy_above_hull_meV_per_atom": 35, "magnetic_order": "none"}, "notes_on_the_results": {"notes": ["Without the coupling, neither edge is a threefold level that lies clear of the other bands, so no split-off energy is given."]}, "run_times": {"this_property": ["r²SCAN single point, 2 runs (14 atoms): 20 s (32 k-points) and 41 s (128 k-points) on 4 vCPUs (Intel Xeon).", "r²SCAN single point with band energies, 2 runs (14 atoms, 32 k-points): 23 s (bands at 6 k-points) and 38 s (bands at 24 k-points) on 4 vCPUs (Intel Xeon).", "r²SCAN+SOC single point with band energies (14 atoms, 32 k-points, with a search for the band edges over many further k-points): 13 s on 16 vCPUs (AMD EPYC).", "Together these used 12 vCPU-minutes."]}}